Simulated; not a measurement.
{"formula": "Cs2CO3", "space_group": "Pnma", "property": "orbital make-up of the electronic states", "method": {"name": "r²SCAN, with Löwdin's projections of the states", "program": "our DFT code", "known_error": "In our tests on 61 crystals, our DFT code and VASP agreed within 0.05 eV on a centre and 1 point on a share nine times in ten, but another choice of orbitals often changes a share by 10 to 60% of itself, and typically moves a centre by 0.1 eV, or by 0.3 for an early metal's d and 0.7 for a metal's p."}, "notes": ["Our DFT code projects the states on free atoms' orbitals, made orthogonal by Löwdin's method, and our own script averages over energy, so counts and shares are approximate.", "A shell's centre is the mean energy of the middle 80% of its filled states, over all its element's atoms, and its marks are the means around their 10% and 90% points. Its count includes its share of the bonds, so a formally empty shell has one too.", "What a shell has below the lowest energy that is counted, as in the 2s bands of N, O and F, is left out, so its count can be short.", "Energies are from the valence-band top, and states are counted down to −12 eV, or −17 for Cs 5p. A shell may have gaps between its marks, so its centre is a mean and needn't be a level. Weight in a distant band can pull a mark far out, and the centre too.", "The shares of the highest filled and the lowest empty state are means over any states that are degenerate with them. Those within 0.3 eV can differ, since a flatter band nearby can outweigh that state.", "The empty d shell of Cs isn't projected on, so the other atoms' shares take in part of that weight.", "These states are calculated without spin–orbit coupling, which would split Cs 5p.", "The remaining notes are on the crystal's structure and ground state.", "The gap in r²SCAN is typically 20 to 30% too narrow, by our tests."], "caution": "Some of these results are doubtful; see the notes after them.", "structure": {"cell": {"a": 8.045, "b": 6.225, "c": 10.48}, "sites": [["Cs", "4c", 0.0167, 0.25, 0.2172], ["Cs", "4c", 0.1707, 0.25, 0.5846], ["C", "4c", 0.269, 0.25, 0.9182], ["O", "4c", 0.3109, 0.25, 0.0377], ["O", "8d", 0.2496, 0.5698, 0.3586]], "relaxed_in": "r²SCAN", "starting_structure": "a calculated one from the Materials Cloud three-dimensional crystals database, as copied in the data set Massive Atomic Diversity"}, "values": {"filled_shells": {"Cs 5p": {"electrons_per_atom": 5.9, "centre_eV": -7.48, "lower_mark_eV": -8.2, "upper_mark_eV": -6.4}, "C 2p": {"electrons_per_atom": 1.4, "centre_eV": -5.5, "lower_mark_eV": -6.9, "upper_mark_eV": -5.3}, "O 2p": {"electrons_per_atom": 4.9, "centre_eV": -2.76, "lower_mark_eV": -6.8, "upper_mark_eV": -0.5}}, "shares_within_0.3_eV_of_the_valence_band_top_percent": {"O 2p": 97, "the rest": 3}, "shares_within_0.3_eV_of_the_conduction_band_bottom_percent": {"O 2p": 1, "C 2p": 1, "the rest": 98}, "shares_of_the_highest_filled_state_percent": {"O 2p": 99, "the rest": 1}, "shares_of_the_lowest_empty_state_percent": {"C 2p": 1, "the rest": 99}}, "ground_state": {"method": "r²SCAN", "program": "our DFT code", "energy_above_hull_meV_per_atom": 0, "magnetic_order": "none"}, "notes_on_the_results": {"notes": ["The highest energy at which Cs 5p holds most of the states is −6.68 eV, with no empty range between that and the next filled states.", "The rest of the states lies in shells that aren't named, such as most elements' outer s, or in no orbital, as between the atoms. At the conduction-band bottom it is so large that the named shells are a poor description. Most metals' empty p shells aren't projected on, so their neighbours' counts and shares take in part of that weight."]}, "run_times": {"this_property": ["Our DFT code, r²SCAN single point with density of states (24 atoms, 36 k-points, 378-point k-mesh for the density of states): 45 s on 16 vCPUs (AMD EPYC)."]}}